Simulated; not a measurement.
{"formula": "MgB7", "space_group": "Imma", "property": "pair of antisites", "of": {"defect": "B and Mg on each other's sites", "ends_as": "another defect, in which an exchanged atom lies far from the site that it was given", "charge": 0}, "method": {"name": "r²SCAN supercell, relaxed in a fixed cell", "program": "dft", "known_error": "It wasn't checked against measurement; in seven tests a larger cell changed it by up to 0.34 eV, and may change it by more where the two atoms aren't neighbours or leave their sites."}, "notes": ["Two nearby atoms of unlike elements, from among B and Mg, were exchanged in a supercell of 128 atoms that repeats every 10.1 Å, and all atoms were relaxed in the fixed cell.", "Only the neutral defect was calculated, though in a crystal with a gap a charged one may cost less.", "An element's sites are numbered in the order in which the structure lists them.", "The remaining notes are on the crystal's structure and ground state.", "The gap in r²SCAN is typically 20 to 30% too narrow, by our tests."], "caution": "Some of these results are doubtful; see the notes after them.", "values": {"energy_to_exchange_two_nearby_atoms_eV": 4.15}, "structure": {"cell": {"a": 5.957, "b": 10.436, "c": 8.1}, "sites": [["Mg", "4c", 0.25, 0.25, 0.25], ["Mg", "4e", 0, 0.25, 0.6348], ["B", "8h", 0, 0.0825, 0.1761], ["B", "8h", 0, 0.1411, 0.3843], ["B", "8h", 0, 0.1662, 0.9755], ["B", "16j", 0.1557, 0.0637, 0.8368], ["B", "16j", 0.2468, 0.078, 0.0447]], "relaxed_in": "r²SCAN", "starting_structure": "a measured one from the Crystallography Open Database"}, "ground_state": {"method": "r²SCAN", "program": "dft", "energy_above_hull_meV_per_atom": 0, "magnetic_order": "none"}, "notes_on_the_results": {"notes": ["The cheapest pair that stays exchanged is B5–Mg1 (3.87 Å), whose exchange takes 4.15 eV.", "The exchanged Mg ends 0.9 Å from the site that it was given, so the energy is that of what the swap turns into, and not of a plain pair of antisites. The distances that shorten by 0.4 Å or more, to under 3.6 Å, are 2 B–B from 2.17 to 1.63 Å, 1 B–Mg from 3.02 to 2.27 Å, 1 B–B from 2.27 to 1.83 Å, 2 B–Mg from 3.01 to 2.57 Å, 1 B–Mg from 3.50 to 2.65 Å, 1 Mg–Mg from 3.81 to 3.39 Å and 15 more, which may include new bonds. Besides, 2 B and 1 Mg move by 0.6 to 1.0 Å.", "The crystal's gap in r²SCAN is 1.69 eV, and the swap leaves no level deep in it, and no free electrons or holes. Its filled levels lie up to about 0.3 eV above the valence band.", "A learned potential (PET-OMat) gave DFT its first guesses, and found no other low minimum by pushing the atoms around this pair, leaving aside any in which it goes back. Also relaxed: B1–Mg2 (4.11 Å), 2.88 eV higher; B4–Mg1 (3.40 Å), 3.95 eV higher. B3–Mg1 (2.82 Å) doesn't count, since on relaxing one of the two atoms goes back to its own site. B1–Mg1 (2.37 Å), B1–Mg2 (3.79 Å), B2–Mg2 (2.33 Å), B3–Mg2 (2.89 Å), B3–Mg2 (3.23 Å), B4–Mg2 (2.70 Å), B4–Mg2 (2.84 Å), B5–Mg1 (2.45 Å), B5–Mg2 (2.76 Å) and B5–Mg2 (3.81 Å) don't count, since in that potential one of the two atoms goes back to its own site. Further pairs were relaxed only with that potential, which puts B5–Mg1 (3.84 Å), B1–Mg1 (4.83 Å), B1–Mg1 (5.12 Å) and 14 more higher, though it can misrank them."]}, "run_times": {"this_property": ["The learned potential PET-OMat, relaxations of a supercell with an antisite pair, 2 runs (128 atoms): 2.5 min (17 defect positions) and 3.4 min (14 defect positions) on 16 vCPUs (Intel Xeon).", "r²SCAN relaxation in a fixed cell, 7 runs (128 atoms, 8 k-points): from 85 s (4 steps) to 17 min (41 steps) on 16 vCPUs (AMD EPYC), summing to 31 min.", "r²SCAN single point, 14 runs: from 4 s (32 atoms, 64 k-points) to 3.2 min (128 atoms, 8 k-points, spin-polarised) on 16 vCPUs, summing to 21 min.", "r²SCAN single point (32 atoms, 32 k-points): 11 s on 4 vCPUs (AMD EPYC).", "Together these used 15 vCPU-hours.", "Its runs, timed or not, include those on the perfect crystal."]}}